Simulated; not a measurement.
{"reaction": "Si(nPr)Cl3 → Si(nPr)Cl2 + Cl", "what": "Loss of Cl from trichloro(propyl)silane as a radical, in the gas", "ligands": {"nPr": "propyl"}, "about": "Each species is calculated as one uncharged molecule in vacuum, in its lowest form found, whatever its form in a real solid, liquid or vapour. Molecules are chosen to fill series, and some have never been made.", "series": ["Loss of Cl from SiCl3Z as a radical, in the gas"], "method": {"program": "The DFT code, in Gaussian basis sets, with all electrons and scalar relativity (X2C).", "structures": "Shapes, conformers and spins were searched with the learned potential OrbMol-v2. The lowest few of each spin were then relaxed in PBE0-D3(BJ), which also gave the harmonic vibrations. That used x2c-TZVPPall on C and H, and the energies' basis on other atoms.", "energies": "Single points on those structures, each with a search for lower electronic states, in x2c-TZVPPall (quadruple zeta from K on) with added diffuse functions, and with no counterpoise correction. Open shells are unrestricted, and so is a singlet where that lowers it. Each species has the spin that is lowest in ωB97M-V, which is the main method. ωB97M(2) is a double hybrid.", "CCSD(T)": "On restricted Hartree–Fock orbitals, in x2c-TZVPPall, plus MP2's change on going to x2c-QZVPPall with added diffuse functions. Hf to Hg instead have cc-pwCVTZ-PP and cc-pwCVQZ-PP, with core potentials. The valence is correlated, with any shells just under it, and the rest is frozen. It isn't extrapolated to a complete basis.", "thermal_terms": "An ideal gas at 1 bar, of rigid rotors with PBE0-D3(BJ)'s unscaled harmonic vibrations. The entropy of modes under about 100 cm⁻¹ is damped by Grimme's formula. Only one conformer counts, so entropies and free energies of floppy molecules are rough. All the methods share these terms, and the spin–orbit shift.", "charges_and_bond_orders": "Intrinsic charges and spin populations come from the DFT code's own form of intrinsic atomic orbitals, and bond orders are Wiberg–Mayer indices in similar orbitals.", "spin_orbit_coupling": "Only degenerate radicals' first-order lowering is counted, from their PBE0 orbitals, or for a free atom from the DFT code's built-in PBE atom."}, "check_against_measurements": "On 36 measured main-group bond enthalpies (nearly all to H, halogens or alkyls, and none of them to Ga or In), ωB97M-V is off by a mean of 10 kJ/mol (3.1%), and passes the marks that were set beforehand. Its changes between like molecules are 18% off, and 40 of the 40 clear ones have the right sign. The other methods' mean errors are PBE0-D3(BJ) 4.7% on 39, r²SCAN-D4 5.4% on 39, ωB97M(2) 3.3%, CCSD(T) 3.3% on 38. Cases that the two ωB97M functionals were probably fitted to don't count for those.", "check_of_the_search": "Of 139 random reactions that were searched again, with 2.5 times the effort and other random starts, 0 of 263 species and 2 of 32 saddles came out over 4 kJ/mol lower. The largest fall in a barrier was 41 kJ/mol (13%). The reaction enthalpies moved by a mean of 0.1 kJ/mol (0.04%). That leaves out 1 whose repeat hadn't ended.", "products_less_reactants": {"enthalpy_at_298_K_kJ_per_mol": {"ωB97M-V": 475.5, "PBE0-D3(BJ)": 456.1, "r²SCAN-D4": 455.2, "ωB97M(2)": 470.6, "CCSD(T)": 463.6}, "agreement": "The 5 values agree on its sign. They span 20 kJ/mol, or 4% of ωB97M-V's.", "its_parts_kJ_per_mol": {"ωB97M-V electronic energy": 482.7, "spin–orbit shift": -3.7, "PBE0-D3(BJ) zero-point energy": -6.2, "heating to 298 K": 2.6}, "PBE0-D3(BJ)_entropy_at_298_K_J_per_mol_K": 142, "ωB97M-V_Gibbs_energy_at_1_bar_kJ_per_mol": {"298 K": 433, "500 K": 404, "700 K": 375}, "D3(BJ)_dispersion's_part_of_PBE0's_value_kJ_per_mol": 7.0}, "the_broken_bond_in_PBE0-D3(BJ)": {"ligand": "Cl", "distances_Å": {"Si–Cl": 2.042}, "bond_order": 0.89, "relaxed_force_constant_N_per_m": 283, "ligand's_intrinsic_charge_e": -0.31, "ligand's_Bader_charge_e": -0.76, "electronic_energy_to_part_the_unrelaxed_fragments_kJ_per_mol": 465, "their_relaxation_afterwards_kJ_per_mol": {"the rest": -3, "the ligand": 0}}, "ceilings_on_the_rate": {"method": "A rough ceiling, as no path was searched: the equilibrium constant, times the rate at which the two products would rejoin if every collision of hard spheres 5 Å across did so, and at most kT/h. A barrier to rejoining, a change of spin or the need to line up makes the real rate lower, perhaps by powers of ten. It's the forward rate alone, in the high-pressure limit, so a small molecule at a reactor's pressure can be far slower, and a surface far faster. The rates aren't checked against measurements, and an error of 10 kJ/mol changes one 8-fold at 300 °C. The methods share their entropies, whose error can be tenfold too, and isn't in the spread.", "200 °C": {"log10_of_the_rate_per_s": {"ωB97M-V": -35.2, "PBE0-D3(BJ)": -33.0, "r²SCAN-D4": -32.9, "ωB97M(2)": -34.6, "CCSD(T)": -33.9}, "spread_across_methods_in_powers_of_ten": 2.2, "in_ωB97M-V": {"set_by": "the products' parting", "ΔH_kJ_per_mol": 476, "log10_of_the_prefactor_of_exp(−ΔH/RT)_per_s": 17.3}}, "300 °C": {"log10_of_the_rate_per_s": {"ωB97M-V": -26.0, "PBE0-D3(BJ)": -24.3, "r²SCAN-D4": -24.2, "ωB97M(2)": -25.6, "CCSD(T)": -25.0}, "spread_across_methods_in_powers_of_ten": 1.9, "in_ωB97M-V": {"set_by": "the products' parting", "ΔH_kJ_per_mol": 476, "log10_of_the_prefactor_of_exp(−ΔH/RT)_per_s": 17.3}}, "400 °C": {"log10_of_the_rate_per_s": {"ωB97M-V": -19.6, "PBE0-D3(BJ)": -18.1, "r²SCAN-D4": -18.0, "ωB97M(2)": -19.2, "CCSD(T)": -18.7}, "spread_across_methods_in_powers_of_ten": 1.6, "in_ωB97M-V": {"set_by": "the products' parting", "ΔH_kJ_per_mol": 476, "log10_of_the_prefactor_of_exp(−ΔH/RT)_per_s": 17.3}}}, "species": [{"species": "Si(nPr)Cl3", "name": "trichloro(propyl)silane", "formula": "C3H7Cl3Si", "spin": "singlet", "starts_relaxed": {"by the learned potential": 24, "by DFT, until clearly higher": 2}, "in_PBE0-D3(BJ)": {"bonds_to_the_centre": [{"ligand": "nPr", "count": 1, "distances_Å": {"Si–C": 1.847}, "bond_order": 0.86, "relaxed_force_constant_N_per_m": 302, "ligand's_intrinsic_charge_e": -0.23}, {"ligand": "Cl", "count": 3, "distances_Å": {"Si–Cl": 2.042}, "bond_order": 0.89, "relaxed_force_constant_N_per_m": 283, "ligand's_intrinsic_charge_e": -0.31}], "angles_degrees": {"C–Si–Cl": [111], "Cl–Si–Cl": [108]}, "centre's_charge_e": {"intrinsic": 1.16, "Bader": 2.9}, "dipole_moment_D": 2.25, "highest_filled_level_eV": -8.91, "orbital_gap_eV": 8.52, "zero_point_energy_kJ_per_mol": 262.5, "entropy_at_298_K_J_per_mol_K": 413, "strongest_harmonic_infrared_bands_[cm⁻¹,km/mol]": [[575, 118], [599, 177], [702, 54], [762, 57], [3123, 61]], "atoms_Å": "Si 0.000 0.000 0.000; C -4.211 0.076 0.107; C -2.777 0.085 0.608; C -1.768 -0.021 -0.533; H -4.396 0.916 -0.566; H -4.429 -0.843 -0.441; H -4.919 0.148 0.935; H -2.591 1.002 1.175; H -2.624 -0.742 1.307; H -1.919 -0.945 -1.101; H -1.896 0.804 -1.242; Cl 0.439 1.728 0.996; Cl 1.237 -0.137 -1.617; Cl 0.404 -1.565 1.248"}}, {"species": "Si(nPr)Cl2", "name": "dichloro(propyl)silicon", "formula": "C3H7Cl2Si", "spin": "doublet", "⟨S²⟩_in_ωB97M-V": 0.751, "starts_relaxed": {"by the learned potential": 32, "by DFT, until clearly higher": 3}, "in_PBE0-D3(BJ)": {"bonds_to_the_centre": [{"ligand": "nPr", "count": 1, "distances_Å": {"Si–C": 1.872}, "bond_order": 0.91, "relaxed_force_constant_N_per_m": 260, "ligand's_intrinsic_charge_e": -0.21}, {"ligand": "Cl", "count": 2, "distances_Å": {"Si–Cl": 2.062}, "bond_order": 0.95, "relaxed_force_constant_N_per_m": 259, "ligand's_intrinsic_charge_e": -0.31}], "angles_degrees": {"C–Si–Cl": [109], "Cl–Si–Cl": [108]}, "centre's_charge_e": {"intrinsic": 0.83, "Bader": 2.12}, "centre's_intrinsic_spin_population": 0.77, "dipole_moment_D": 2.24, "highest_filled_level_eV": -6.32, "orbital_gap_eV": 3.58, "zero_point_energy_kJ_per_mol": 256.3, "entropy_at_298_K_J_per_mol_K": 389, "strongest_harmonic_infrared_bands_[cm⁻¹,km/mol]": [[485, 43], [550, 124], [695, 40], [713, 32], [3122, 61]], "atoms_Å": "Si 0.000 0.000 0.000; C 0.106 0.409 -4.212; C 0.536 0.531 -2.759; C -0.465 -0.127 -1.809; H 0.831 0.881 -4.877; H -0.861 0.888 -4.377; H 0.013 -0.639 -4.507; H 0.649 1.585 -2.494; H 1.519 0.073 -2.624; H -0.577 -1.191 -2.039; H -1.456 0.326 -1.915; Cl 0.145 1.987 0.530; Cl 1.840 -0.883 0.294"}}, {"species": "Cl", "name": "chlorine atom", "formula": "Cl", "smiles": "[Cl]", "spin": "doublet", "⟨S²⟩_in_ωB97M-V": 0.752}], "run_times": ["search over shapes, conformers and spins, with the learned potential OrbMol-v2, 2 runs (13 to 14 atoms): 40 to 54 s each on 4 vCPUs (AMD EPYC).", "PBE0-D3(BJ) relaxations and vibrations, in the DFT code (14 atoms): 63 s on 8 vCPUs (AMD EPYC).", "single points in four functionals, with PBE0's charges and bond orders, in the DFT code (14 atoms): 39 s on 8 vCPUs (AMD EPYC).", "PBE0-D3(BJ) relaxations and vibrations, in the DFT code, 2 runs (1 to 13 atoms): 5 to 209 s each on 4 vCPUs (AMD EPYC, Intel Xeon).", "single points in four functionals, with PBE0's charges and bond orders, in the DFT code, 2 runs (1 to 13 atoms): 7 to 66 s each on 4 vCPUs (AMD EPYC, Intel Xeon).", "CCSD(T) in a triple-zeta basis, and MP2 in a quadruple-zeta one, in the DFT code, 2 runs (13 to 14 atoms): 69 to 234 s each on 16 vCPUs (AMD EPYC).", "CCSD(T) in a triple-zeta basis, and MP2 in a quadruple-zeta one, in the DFT code (1 atoms): 4 s on 4 vCPUs (AMD EPYC).", "PBE0-D3(BJ) single points of the two unrelaxed fragments, in the DFT code (13 atoms): 7 s on 4 vCPUs (AMD EPYC)."]}